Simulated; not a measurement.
{"formula": "La2Bi4O9", "space_group": "C2", "property": "surface energy and band edges", "of": {"face": "(3 1 -1)", "terminations": ["half a plane of O, with O at 0.15 Å, O at 0.68 Å and O at 0.78 Å beneath it as cut", "half a plane of O, with O at 0.53 Å and O at 0.78 Å beneath it as cut"]}, "method": {"name": "r²SCAN on a slab", "program": "dft"}, "notes": ["The cut leaves half of one plane on each side, and a face that ends in a whole plane can have very different values.", "The slab's two sides differ, so its energy and stress are their means, and any pair of numbers is in the order of the terminations.", "The slab is bare and stoichiometric. A learned potential (PET-OMat) chose its cut and starting positions, from which r²SCAN relaxed it, with its middle held.", "The values leave out spin–orbit coupling.", "The remaining notes are on the crystal's structure and ground state.", "The gap in r²SCAN is typically 20 to 30% too narrow, by our tests."], "caution": "Some of these results are doubtful; see the notes after them.", "structure": {"cell": {"a": 18.259, "b": 4.041, "c": 6.92, "beta": 97.52}, "sites": [["La", "4c", 0.2437, 0, 0.751], ["Bi", "4c", 0.0774, 0.5328, 0.8745], ["Bi", "4c", 0.0857, 0.997, 0.347], ["O", "2a", 0, 0.9271, 0], ["O", "4c", 0.1024, 0.9452, 0.6813], ["O", "4c", 0.1066, 0.5106, 0.2102], ["O", "4c", 0.1959, 0.4992, 0.9106], ["O", "4c", 0.2016, 0.0071, 0.3874]], "relaxed_in": "r²SCAN", "starting_structure": "a calculated one from the Alexandria database", "slab": {"atoms": 120, "thickness_A": 12.4, "surface_cell": {"a": 10.9, "b": 15.81, "gamma": 71.1}}}, "values": {"mean_surface_energy_J_per_m2": null, "ionisation_energy_eV": null, "electron_affinity_eV": null}, "ground_state": {"method": "r²SCAN", "program": "dft", "energy_above_hull_meV_per_atom": 58, "magnetic_order": "none"}, "notes_on_the_results": {"notes": ["More than 3.5 Å below the face, neighbouring atoms move 0.5 Å against each other as the slab relaxes, so it may no longer be a piece of this crystal. So its figures are unreliable, and none is given as a value.", "The cut breaks 5.5 La–O (2.48 to 2.57 Å) and 4.9 Bi–O (2.22 to 2.37 Å) bonds per nm², besides 3.1 Bi–O (2.79 to 3.01 Å) contacts, for the two new faces together."], "on_the_method": {"known_error": "None applies, since it gives no value."}}, "run_times": {"this_property": ["The learned potential PET-OMat, first guess at the structure, which DFT may not use (15 atoms): 10 s on 4 vCPUs (AMD EPYC).", "The learned potential PET-OMat, screening and relaxations of candidate slabs, 6 runs (at most 128 atoms): from 2.1 min (1 face) to 9.0 min (16 faces) on 16 vCPUs, summing to 24 min.", "r²SCAN single point, 21 runs: from 19 s (30 atoms, 42 k-points) to 16 min (150 atoms, 24 k-points, cell with vacuum) on 16 vCPUs, summing to 73 min.", "r²SCAN single point, 8 runs: from 23 s (15 atoms, 50 k-points) to 67 s (30 atoms, 10 k-points, cell with vacuum) on 4 vCPUs (AMD EPYC), summing to 4.5 min.", "r²SCAN single point (180 atoms, 20 k-points, cell with vacuum): 11 min on 32 vCPUs (AMD EPYC).", "r²SCAN relaxation in a fixed cell, 3 runs (cell with vacuum): from 27 s (30 atoms, 8 k-points, 6 steps) to 3.1 min (120 atoms, 4 k-points, 8 steps) on 16 vCPUs (AMD EPYC), summing to 4.2 min.", "r²SCAN single point with band energies (45 atoms, 10 k-points, bands at 24 k-points, cell with vacuum): 75 s on 16 vCPUs (AMD EPYC).", "r²SCAN single point with band energies, 2 runs (15 atoms, bands at 1 k-point): 13 s (30 k-points) and 16 s (48 k-points) on 4 vCPUs (AMD EPYC).", "HSE06 single point with band energies (15 atoms, 48 k-points, bands at 1 k-point): 82 s on 16 vCPUs (Intel Xeon).", "HSE06 single point (30 atoms, 3 k-points, cell with vacuum): 3.1 min on 16 vCPUs (AMD EPYC).", "Together these used 35 vCPU-hours.", "These runs were for 8 cuts of its faces together."]}}